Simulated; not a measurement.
{"film": "amorphous GeSe", "guest": "Zn", "method": "Plane-wave PAW DFT in our DFT code, at Γ, in fixed periodic cells with one added atom of the guest. Many starts were proposed by a learned potential, and r²SCAN found every structure here, with a cutoff of 330 eV, coarse grids and a held total spin. Energies are single points at those structures, with a free spin and the program's search for lower electronic states, in r²SCAN, r²SCAN+rVV10 and PBEsol at 570 eV, and in HSE06 and DD-PBE0 at 510 eV. (The cutoffs are smooth, and the program's warnings quote their upper ends, 10% higher.) Another method may prefer another site, spin or path than r²SCAN's. DD-PBE0 is PBE0 with 1/ε∞ of exact exchange, here 0.11. A full shell with a wide gap was tested for a magnetic state only in r²SCAN. There is no spin–orbit coupling, and no thermal or zero-point term. A cell's highest filled and lowest empty Kohn–Sham levels are given where they lie at the guest, shifted for its images, which can put them outside the gap.", "cells": "The film is modelled by 6 periodic cells, with no surface, which were chosen from 10 for a low energy and a wide gap. First a learned NEP potential quenched them from the melt at a median rate of about 0.5 K/ps under 0.3 GPa, and the learned PET-MAD-S 1.6 annealed those. r²SCAN, in an earlier build of our DFT code, then aged each by keeping whichever of over 100 local disturbances lowered it, and r²SCAN+rVV10 relaxed it to zero stress. This record uses 2 of them.", "check_against_measurements": "We found no measured energy of solution or charge level to check these against. In As₂Se₃, cells with Cu, Ag or Au are stablest at −1 at mid-gap, while tracers of all three drift as about +1 in the real glass. In HSE06, +1 lies under 0.1 eV higher (4% of the gap or less). The guest's Bader charge is nearly the same at both, so the glass holds the two further electrons. Ten ions' bonds in silica, two silicate glasses and As₂Se₃ were a mean of 3.7% from those in X-ray absorption, and mostly too long, which missed our mark of 3%. The measured ions have compensating charges nearby, which these lack, and six are in a glass of another composition.", "known_errors": "Cells scatter by a median 0.14 eV, and in 10 trials another seed's first search moved the stablest energy by a mean of 0.15 eV (each about 6% of a typical one), and at worst by 0.65 eV. In cells four times as large, 9 energies at charge +1 moved by a mean of 0.02 eV (about 1%), 16 at +2 by 0.10 eV (2%), and 10 at higher charges by 0.25 eV (5%), and at worst by 0.53 eV. About a tenth of charged sites have a potential that is centred away from the guest, and can be further off. VASP's r²SCAN, at the same structures, differed from 21 energies of solution by a mean of 0.04 eV (1.5%). A search twice as hard found a site over 0.1 eV lower for 16 of 81 charges, and ended that much higher for 3. Real films have rarer and deeper sites, and other defects, than a few small cells do, and their density may differ.", "film_alone": {"atoms_in_a_cell": {"Ge": 52, "Se": 52}, "density_g_per_cm3": 4.72, "r²SCAN_permittivity_at_Γ_as_a_median_of_three_cells": {"static": 15.19, "optical": 8.98}, "gap_at_Γ_eV": {"r²SCAN": 0.98, "r²SCAN+rVV10": 0.97, "PBEsol": 0.78, "HSE06": 1.33, "DD-PBE0": 1.3}}, "definitions": "An energy of solution is that of moving one atom from its own crystal (hcp Zn, relaxed in each semilocal method on a dense mesh), or from the vacuum, to the lowest site found in a cell. Any electrons go to or from the middle of that method's gap. A real contact sets another Fermi level, and each eV higher adds the charge × 1 eV, so a negative energy needn't mean that the metal dissolves. A charge is the whole cell's, and needn't be the guest's oxidation state. Its images are corrected by Kumagai and Oba's scheme. Charges from 0 to +2 were tried. A learned potential relaxed over 100 starts in a cell, in its voids and its bonds, and at each charge r²SCAN relaxed the lowest few and some others. The guest replaces no atom, so a slow reaction with the film could end lower. A charge has values only if r²SCAN leaves no loose electron, hole or spin in the film in at least half of the cells, though the film's own bonds may take up or give a pair of electrons. A level under 0 or over the gap lies in a band. Two of the film's atoms count as bonded up to 0.33 Å over their covalent radii's sum, unless both are Si, Ge, B or P and they share two or more N, O or C neighbours. A bond is listed as broken or made only if their distance also changes by over 0.5 Å, and a metal's contacts with metals, Si or Ge aren't listed.", "stablest_charge_at_mid-gap": {"r²SCAN": "0", "r²SCAN+rVV10": "0", "PBEsol": "0", "HSE06": "0", "DD-PBE0": "0"}, "its_mean_energy_of_solution_eV": {"from_its_crystal": {"r²SCAN": -0.77, "r²SCAN+rVV10": -0.83, "PBEsol": -0.81}, "from_the_free_atom": {"r²SCAN": -2.24, "r²SCAN+rVV10": -2.52, "PBEsol": -2.39, "HSE06": -1.97, "DD-PBE0": -1.85}}, "mean_charge_levels_over_the_valence_edge_eV": {"r²SCAN": {"+2/0": 0.2}, "r²SCAN+rVV10": {"+2/0": 0.19}, "PBEsol": {"+2/0": 0.12}, "HSE06": {"+2/0": 0.41}, "DD-PBE0": {"+2/0": 0.39}}, "methods_agree_on": {"the_stablest_charge": true, "the_sign_from_its_crystal": true, "the_sign_from_the_free_atom": true}, "by_charge": {"0": {"mean_from_its_crystal_eV": {"r²SCAN": -0.77, "r²SCAN+rVV10": -0.83, "PBEsol": -0.81}, "mean_from_the_free_atom_eV": {"r²SCAN": -2.24, "r²SCAN+rVV10": -2.52, "PBEsol": -2.39, "HSE06": -1.97, "DD-PBE0": -1.85}, "r²SCAN_lowest_sites": {"cell 1": {"from_its_crystal_eV": -0.94, "film's_bonds_changed": {"broken": {"Ge–Se": 4}, "made": {"Ge–Se": 3}}, "neighbours_Å": "Ge 2.45, Se 2.46, Se 2.47, Se 2.51", "guest's_Bader_charge_e": 0.71, "cell's_moment_μB": 0, "atoms_within_3.6_Å_of_the_guest_xyz": "Ge 0.39 -2.42 0.00; Se 1.28 0.97 -1.86; Se -2.44 0.39 0.00; Se 0.41 0.15 2.47"}, "cell 2": {"from_its_crystal_eV": -0.6, "film's_bonds_changed": {"broken": {"Ge–Se": 1}}, "neighbours_Å": "Ge 2.45, Se 2.46, Se 2.53, Se 2.57", "guest's_Bader_charge_e": 0.64, "cell's_moment_μB": 0, "atoms_within_3.6_Å_of_the_guest_xyz": "Ge -1.35 1.06 -1.75; Se 1.70 -1.51 0.94; Se -1.55 0.41 1.96; Se 1.34 2.19 0.05; Ge -1.69 -3.07 -0.06; Ge 0.88 -3.39 -0.41; Ge -0.66 3.34 -0.96"}}}, "+2": {"mean_from_its_crystal_eV": {"r²SCAN": -0.2, "r²SCAN+rVV10": -0.25, "PBEsol": -0.27}, "mean_from_the_free_atom_eV": {"r²SCAN": -1.67, "r²SCAN+rVV10": -1.93, "PBEsol": -1.85, "HSE06": -1.46, "DD-PBE0": -1.34}, "r²SCAN_lowest_sites": {"cell 1": {"from_its_crystal_eV": -0.3, "charge_correction_in_that_eV": 0.31, "film's_bonds_changed": "none", "neighbours_Å": "Ge 2.45, Se 2.45, Se 2.48, Se 2.52", "guest's_Bader_charge_e": 0.73, "cell's_moment_μB": 0, "atoms_within_3.6_Å_of_the_guest_xyz": "Ge 0.49 -2.40 0.02; Se -2.42 0.41 0.00; Se 1.29 0.92 -1.90; Se 0.44 0.08 2.48"}, "cell 2": {"from_its_crystal_eV": -0.1, "charge_correction_in_that_eV": 0.32, "film's_bonds_changed": {"broken": {"Ge–Se": 1}, "made": {"Ge–Se": 1}}, "neighbours_Å": "Se 2.42, Se 2.43, Se 2.46, Se 2.64", "guest's_Bader_charge_e": 0.82, "cell's_moment_μB": 0, "atoms_within_3.6_Å_of_the_guest_xyz": "Se 1.99 -1.32 -0.39; Se -0.54 0.60 -2.29; Se -1.88 -1.21 1.03; Se 0.21 2.35 1.18"}}}}, "charges_with_no_value": {"+1": "In r²SCAN a hole lies in the film, or in a new bond between its anions, in most or all of the cells."}, "doubts": ["Some of these results are doubtful; see the notes after them."], "notes_on_the_results": {"doubts": ["No lower charge than the stablest was tried."]}, "run_times": ["the guest's starting places, by geometry alone, 2 runs: 8 s each on 4 vCPUs (AMD EPYC, AMD EPYC 9755).", "relaxations with a learned potential, and not DFT, 12 runs (105 atoms): 3 to 15 s each on one shared H100.", "relaxations at each charge, in r²SCAN at the searches' cutoff, in our DFT code (105 atoms): 88 s on one H200.", "single points in r²SCAN, then r²SCAN+rVV10, then PBEsol, with the search for lower states, in our DFT code, 6 runs (104 to 105 atoms): 242 to 746 s each on 8 vCPUs (AMD EPYC, AMD EPYC 9755).", "single points in HSE06, then DD-PBE0, with the search for lower states, in our DFT code, 2 runs (104 atoms): 42 to 49 s each on one H200.", "relaxations at each charge, in r²SCAN at the searches' cutoff, in our DFT code (105 atoms): 138 s on 4 vCPUs (AMD EPYC).", "relaxations of the film with the guest taken out, in r²SCAN at the searches' cutoff, in our DFT code, 2 runs (104 atoms): 358 to 662 s each on 4 vCPUs (AMD EPYC 9755).", "single points in r²SCAN, with the search for lower states, in our DFT code, 2 runs (104 atoms): 230 to 235 s each on 8 vCPUs (AMD EPYC 9755).", "single points in HSE06, then DD-PBE0, with the search for lower states, in our DFT code, 4 runs (105 atoms): 45 to 50 s each on one H100.", "relaxations at each charge, in r²SCAN at the searches' cutoff, in our DFT code (105 atoms): 93 s on one H100.", "the free atom in r²SCAN, in our DFT code (1 atoms): 19 s on 8 vCPUs (AMD EPYC).", "the free atom in r²SCAN+rVV10, in our DFT code (1 atoms): 18 s on 8 vCPUs (AMD EPYC).", "the free atom in PBEsol, in our DFT code (1 atoms): 8 s on 8 vCPUs (AMD EPYC).", "the free atom in HSE06, in our DFT code (1 atoms): 29 s on 8 vCPUs (AMD EPYC).", "the free atom in DD-PBE0, in our DFT code (1 atoms): 30 s on 8 vCPUs (AMD EPYC).", "the guest's own crystal, relaxed in r²SCAN, in our DFT code (2 atoms): 11 s on 8 vCPUs (AMD EPYC).", "the guest's own crystal, relaxed in r²SCAN+rVV10, in our DFT code (2 atoms): 12 s on 8 vCPUs (AMD EPYC).", "the guest's own crystal, relaxed in PBEsol, in our DFT code (2 atoms): 8 s on 8 vCPUs (AMD EPYC)."]}